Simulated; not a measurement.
{"formula": "Tl2BaFe3F12", "space_group": "C2/m", "property": "magnetic ground state among collinear orders", "method": {"name": "r²SCAN+U (U = 2.5 eV on Fe)", "program": "dft", "known_error": "On oxides and halides with a U in our tests, it told rightly whether a magnet has a net moment or is an antiferromagnet in 158 of 184, missed measured ordered moments by 0.3 μB on average, and gave an order to 10 of 11 that really have none. Its competing phases and elements may have used any of our builds. Put on one zero, their energies agreed within 0.13 meV per atom in nine of ten, but about one magnetic run in fifty ended in another state."}, "notes": ["The moments are spins alone, and a site's is that within a sphere whose radius is about 0.4 of its atom's shortest bond.", "A label such as Fe2 counts that element's sites, in the structure's order.", "The values with spin–orbit coupling rest on a further run, with no atom moved and the spins started along c. All the others leave it out.", "In our tests on five chlorides and bromides, the gap in r²SCAN with a U was up to 1.5 eV too narrow. We have tested no fluoride, whose gap may be several eV too narrow.", "With a U, an order of the d orbitals can distort a crystal far more than it really does."], "caution": "Some of these results are doubtful; see the notes after them.", "values": {"magnetic_order": "ferrimagnetic", "kind_of_order_is_decided_in_this_method": false, "net_moment_μB_per_formula_unit": 4.0, "magnetisation_T": 0.16, "site_moments_μB": {"Fe2": [4.04, -4.04], "Fe1": 3.42, "F3": [0.11, -0.07], "F1": 0.04, "F4": [0.1, -0.1]}, "with_spin_orbit": {"sizes_of_spin_moments_μB": {"Fe": {"from": 3.42, "to": 4.05}}, "net_spin_moment_μB_per_formula_unit": 4.0}, "without_it_on_the_same_k_points": {"sizes_of_spin_moments_μB": {"Fe": {"from": 3.42, "to": 4.05}}, "net_spin_moment_μB_per_formula_unit": 4.0}, "list_of_orders": [{"order": "spins opposed in all of the Fe2–Fe2 pairs at 3.80 Å, half of the Fe1–Fe2 pairs at 3.84 Å, none of the Fe2–Fe2 pairs at 6.14 Å and all at 6.68 Å", "energy_meV_per_magnetic_atom": -31}, {"order": "the ground state's order (spins opposed in all of the Fe2–Fe2 pairs at 3.80 Å, half of the Fe1–Fe2 pairs at 3.84 Å, all of the Fe2–Fe2 pairs at 6.14 Å and all at 6.68 Å)", "energy_meV_per_magnetic_atom": -31}, {"order": "spins opposed in all of the Fe2–Fe2 pairs at 3.80 Å, half of the Fe1–Fe2 pairs at 3.84 Å, none of the Fe2–Fe2 pairs at 6.14 Å and none at 6.68 Å", "energy_meV_per_magnetic_atom": -31}, {"order": "parallel spins", "energy_meV_per_magnetic_atom": 0}]}, "structure": {"cell": {"a": 12.295, "b": 7.59, "c": 7.238, "beta": 120.76}, "sites": [["Tl", "4i", 0.3712, 0, 0.6007], ["Ba", "2a", 0, 0, 0], ["Fe", "2c", 0, 0, 0.5], ["Fe", "4e", 0.25, 0.25, 0], ["F", "4i", 0.1343, 0, 0.4309], ["F", "4i", 0.2691, 0, 0.0907], ["F", "8j", 0.0881, 0.1895, 0.7523], ["F", "8j", 0.1609, 0.2822, 0.1501]], "relaxed_in": "r²SCAN+U (U = 2.5 eV on Fe)", "starting_structure": "a calculated one from the Alexandria database"}, "ground_state": {"method": "r²SCAN+U", "program": "dft", "energy_above_hull_meV_per_atom": 8}, "notes_on_the_results": {"notes": ["By their coarse meshes of k-points, the list's energies can be several meV off.", "The crystal's relaxation began in space group R-3m with 18 atoms in the primitive cell, and didn't keep that symmetry.", "The magnetic order is undecided, since the lowest states are too close to rank with confidence. One of them has opposed spins and no net moment, and the values are for another. Spins are opposed in all of the Fe2–Fe2 pairs at 3.79 Å and in half of the Fe1–Fe2 pairs at 3.84 Å. The pairs that F bridges at over 140° are Fe–F–Fe at 3.79 Å (146°), all opposed; and Fe–F–Fe at 3.84 Å (141 to 142°), half opposed.", "No state is clearly lower than this one, of those found from 11 collinear starts. The list's distances and energies, per Fe, are from rougher runs with fewer k-points, on the structure relaxed from parallel spins. With the two compared states relaxed and with the full k-points, this state lies 32 meV per Fe below parallel spins. The list leaves out further states, from −31 up.", "The electrons with a U may settle in several states, and this is the lowest that a search found in this cell. The orbitals with a U have less symmetry than the starting structure, and the atoms were free to follow."]}}